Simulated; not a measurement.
{"formula": "Bi2MgO4", "space_group": "C2/m", "property": "Raman spectrum", "method": {"name": "harmonic modes at Γ, from force constants, Born charges and Raman tensors by perturbation theory in r²SCAN, with Placzek's formula for a powder's areas at 532 nm and 300 K, off resonance", "program": "The DFT code, with our own scripts for the modes, their symmetries and their areas", "known_error": "In our tests on 40 insulators, half of 110 measured Raman lines were met within 1.4%, and nine in ten within 7%; the line of largest area was the one that is measured strongest in 8 of 10 crystals (whose spectra we took from memory), and no efficiency was set against a measured one."}, "notes": ["Strongest means of largest area. Widths aren't calculated, and a narrow line may stand taller.", "Only a few kinds of bond are examined in naming a mode's motion, so it may also stretch others.", "The vibrations are calculated without spin–orbit coupling, which can shift them with such heavy atoms."], "caution": "Some of these results are doubtful; see the notes after them.", "structure": {"cell": {"a": 10.306, "b": 3.365, "c": 6.701, "beta": 115.17}, "sites": [["Bi", "4i", 0.2051, 0, 0.2265], ["Mg", "2c", 0, 0, 0.5], ["O", "4i", 0.1679, 0, 0.8056], ["O", "4i", 0.3779, 0, 0.5502]], "relaxed_in": "r²SCAN", "starting_structure": "a calculated one from the Materials Project"}, "values": {"lines_allowed_by_symmetry": 9, "strongest_line_cm-1": 138, "strongest_line_percent_of_area": 23, "strongest_line_efficiency_1e-9_per_cm_per_sr": 520, "total_efficiency_1e-9_per_cm_per_sr": 2300, "lines": [{"frequency_cm-1": 60, "symmetry": "Bg", "area_percent_of_strongest": 31, "kinetic_energy_and_motion": "Bi 97%"}, {"frequency_cm-1": 106, "symmetry": "Ag", "area_percent_of_strongest": 58, "kinetic_energy_and_motion": "Bi 95%"}, {"frequency_cm-1": 138, "symmetry": "Ag", "area_percent_of_strongest": 100, "kinetic_energy_and_motion": "Bi 94%"}, {"frequency_cm-1": 306, "symmetry": "Bg", "area_percent_of_strongest": 8, "kinetic_energy_and_motion": "O 99%; stretches Mg–O"}, {"frequency_cm-1": 318, "symmetry": "Ag", "area_percent_of_strongest": 12, "kinetic_energy_and_motion": "O 97%"}, {"frequency_cm-1": 408, "symmetry": "Bg", "area_percent_of_strongest": 3, "kinetic_energy_and_motion": "O 98%; stretches Bi–O"}, {"frequency_cm-1": 418, "symmetry": "Ag", "area_percent_of_strongest": 92, "kinetic_energy_and_motion": "O 95%; stretches Bi–O"}, {"frequency_cm-1": 475, "symmetry": "Ag", "area_percent_of_strongest": 35, "kinetic_energy_and_motion": "O 99%; stretches Bi–O"}, {"frequency_cm-1": 500, "symmetry": "Ag", "area_percent_of_strongest": 93, "kinetic_energy_and_motion": "O 97%"}], "optical_modes_by_where_symmetry_allows_them": {"Raman": "6Ag + 3Bg", "infrared": "3Au + 6Bu"}, "mean_electronic_permittivity": 4.85}, "ground_state": {"method": "r²SCAN", "program": "dft", "energy_above_hull_meV_per_atom": 49, "magnetic_order": "none"}, "notes_on_the_results": {"notes": ["The line at 500 cm⁻¹ is 93% as strong as the strongest, so a small error could make them change places.", "In the vibration at 138 cm⁻¹, with the largest move of an atom taken as 0.1 Å, the first-order changes of length include −0.01 to +0.06 Å for Mg–O (2.04 to 2.21 Å long, and changing most at 2.04) and 0.00 to +0.03 Å for Bi–O (2.14 to 2.20 Å long, and changing most at 2.14).", "For the three strongest lines, the sites with at least 15% of the kinetic energy are: Bi (94%) in the Ag line at 138 cm⁻¹; O2 (55%) and O1 (43%) in the Ag line at 500 cm⁻¹; O1 (92%) in the Ag line at 418 cm⁻¹. An element's sites are numbered in the structure's order.", "A separate calculation of its harmonic spectrum, by frozen waves, found no imaginary mode at its own wavevectors.", "The remaining notes are on the crystal's structure and ground state.", "The crystal's relaxation began in space group C2/m with 14 atoms in the primitive cell, and ended within 0.03 Å of a smaller cell in that group.", "Another structure of this formula, one built by analogy with a form of MgSb₂O₄, in space group P4_2/mbc, lies 39 meV per atom below the crystal.", "Without spin–orbit coupling, a wide gap in r²SCAN of an oxide of Bi is typically within about 10% of the measured edge of absorption."]}, "run_times": {"this_property": ["r²SCAN DFPT Γ-point phonons, permittivity and Born charges with their ground state (7 atoms, 108 k-points, further k-points of its own for the field's response): 13 s on 16 vCPUs (AMD EPYC).", "r²SCAN DFPT Raman tensors and χ⁽²⁾ with their ground state (7 atoms, 75 k-points, 405-point k-mesh for the density and further k-points of its own for the field's response): 72 s on 16 vCPUs (Intel Xeon).", "Together these used 23 vCPU-minutes."]}}